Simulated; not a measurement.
{"formula": "HfNi6Ga", "space_group": "P4/mmm", "property": "relaxed structure and formation energy", "method": {"name": "r²SCAN", "program": "dft", "known_error": "On magnetic metals in our tests, it missed measured formation enthalpies by 0.08 eV per atom and volumes by 2% on average. Its competing phases and elements may have used any of our builds. Put on one zero, their energies agreed within 0.13 meV per atom in nine of ten, but about one magnetic run in fifty ended in another state."}, "notes": ["A learned potential took the relaxation's first steps, and DFT finished it. No distortion of lower symmetry was looked for, except any that an order of spins or orbitals brings, so the crystal may be unstable against one.", "The values with spin–orbit coupling rest on a further run, with no atom moved and the spins started along c. All the others leave it out.", "The hull is built from a list of measured and predicted phases of these elements, in the same method. Most of those were relaxed by a learned potential and then loosely by DFT, which in a few left the potential's cell as it was.", "In our tests the cohesive energies of 22 transition metals missed by 0.4 eV per atom on average, and a compound carries its elements' errors in proportion.", "The states at the Fermi level are averaged over about 0.1 eV.", "A label such as Ni1 counts that element's sites, in the structure's order.", "The formation energy is relative to hcp Hf, ferromagnetic fcc Ni and α-Ga.", "Our list of phases has no other structure of this formula, so none was compared."], "caution": "Some of these results are doubtful; see the notes after them.", "structure": {"cell": {"a": 3.653, "c": 7.083}, "sites": [["Hf", "1a", 0, 0, 0], ["Ni", "1c", 0.5, 0.5, 0], ["Ni", "1d", 0.5, 0.5, 0.5], ["Ni", "4i", 0, 0.5, 0.2634], ["Ga", "1b", 0, 0, 0.5]], "relaxed_in": "r²SCAN", "before_relaxation": {"source": "a guess, made by putting other elements into another crystal's structure, and relaxing or resizing it with learned potentials", "space_group": "P4/mmm", "cell": {"a": 3.629, "c": 7.154}, "sites": [["Hf", "1a", 0, 0, 0], ["Ni", "1c", 0.5, 0.5, 0], ["Ni", "1d", 0.5, 0.5, 0.5], ["Ni", "4i", 0, 0.5, 0.2622], ["Ga", "1b", 0, 0, 0.5]]}}, "values": {"formation_energy_eV_per_atom": -0.385, "energy_above_hull_meV_per_atom": 5, "cohesive_energy_eV_per_atom": 5.02, "band_gap_eV": 0.0, "states_at_fermi_level_per_eV_per_atom": 0.55, "unenhanced_sommerfeld_coefficient_mJ_per_K2_per_mol_of_atoms": 1.3, "density_g_per_cm3": 10.55, "volume_Å3_per_atom": 11.81, "magnetic_order": "ferromagnetic", "kind_of_order_is_decided_in_this_method": true, "net_moment_μB_per_formula_unit": 0.55, "formation_energy_with_spin_orbit_eV_per_atom": -0.387, "band_gap_with_spin_orbit_eV": 0.0, "states_at_fermi_level_with_spin_orbit_per_eV_per_atom": 0.55, "dimensions_of_bonding": 3, "is_polar": false, "nearest_neighbours_Å": {"Ni–Ga": 2.48, "Ni–Ni": 2.48, "Hf–Ni": 2.58}, "neighbours": {"Hf": "12 Ni (4 at 2.58 and 8 at 2.61 Å) [cuboctahedron]", "Ni1": "4 Hf at 2.58 Å and 8 Ni at 2.61 Å [cuboctahedron]", "Ni2": "8 Ni at 2.48 Å and 4 Ga at 2.58 Å [cuboctahedron]", "Ni3": "8 Ni (2 at 2.48, 4 at 2.58 and 2 at 2.61 Å), 2 Ga at 2.48 Å and 2 Hf at 2.61 Å [cuboctahedron]", "Ga": "12 Ni (8 at 2.48 and 4 at 2.58 Å) [cuboctahedron]"}, "shortest_distances_of_other_pairs_Å": {"Hf–Ga": 3.54, "Hf–Hf": 3.65, "Ga–Ga": 3.65}, "lowest_mixture_of_other_formulas": [{"formula": "Ni3Ga", "space_group": "Pm-3m", "share_of_atoms": 0.5, "formation_energy_eV_per_atom": -0.278, "structure_is_from": "the Materials Project"}, {"formula": "HfNi3", "space_group": "P6_3/mmc", "share_of_atoms": 0.5, "formation_energy_eV_per_atom": -0.501}], "energy_above_that_mixture_meV_per_atom": 5}, "notes_on_the_results": {"notes": ["The relaxed crystal is itself among the listed phases, one built by analogy with a form of TiNi₆Ga.", "DFT often gives a metal weak moments that the real one lacks, so this one's may not be real."]}, "run_times": {"relaxation_and_ground_state": ["The learned potential PET-OMat, first guess at the structure, which DFT may not use (8 atoms): 10 s on 4 vCPUs (AMD EPYC).", "r²SCAN single point, 10 runs: from 9 s (8 atoms, 384 k-points, light settings) to 49 s (16 atoms, 200 k-points, spin-polarised, light settings) on 4 vCPUs, summing to 4.2 min.", "r²SCAN single point, 4 runs (spin-polarised): from 19 s (16 atoms, 250 k-points, light settings) to 36 s (32 atoms, 100 k-points, light settings) on 16 vCPUs (AMD EPYC), summing to 1.7 min.", "r²SCAN relaxation (8 atoms, 384 k-points, spin-polarised, 6 steps): 11 s on 16 vCPUs (AMD EPYC).", "r²SCAN single point with band energies (8 atoms, 968 k-points, bands at 234 k-points, spin-polarised): 24 s on 16 vCPUs (AMD EPYC).", "r²SCAN single point with density of states (8 atoms, 216 k-points, 1,728-point k-mesh for the density of states, spin-polarised): 13 s on 16 vCPUs (AMD EPYC).", "r²SCAN+SOC single point with density of states (8 atoms, 216 k-points, 1,728-point k-mesh for the density of states): 33 s on 16 vCPUs (AMD EPYC).", "Together these used 66 vCPU-minutes."]}}